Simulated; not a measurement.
{"formula": "Tl2Cd2(SO4)3", "space_group": "P2_13", "property": "relaxed structure and ground state", "method": {"name": "PBEsol", "program": "dft", "in_general": "The crystal is relaxed with density functional theory in a plane-wave PAW code, using PBEsol, a GGA functional, with spin. DFT starts from a learned potential's guess (PET-MAD or PET-OMat) where that lies near the starting structure, and from the starting structure too where the guess goes far. A few collinear magnetic orders are tried wherever a moment survives, and the relaxation keeps the starting symmetry unless such an order lowers it. All this is at 0 K, for perfectly ordered crystals, without zero-point energy, spin–orbit coupling, a Hubbard U or long-range dispersion forces.", "caveats": ["Spin–orbit coupling, which is left out, may narrow this gap. In our tests on 202 insulators with thallium, pooled over methods from PBE and r²SCAN to hybrids and G₀W₀, it took 0.15 eV off the gap in the median, and up to 1.0."]}, "structure": {"cell": {"a": 10.394}, "sites": [["Tl", "4a", 0.0519, 0.0519, 0.0519], ["Tl", "4a", 0.8159, 0.8159, 0.8159], ["Cd", "4a", 0.3293, 0.3293, 0.3293], ["Cd", "4a", 0.5853, 0.5853, 0.5853], ["S", "12b", 0.013, 0.2266, 0.375], ["O", "12b", -0.0033, 0.5933, 0.1788], ["O", "12b", 0.0131, 0.0748, 0.7413], ["O", "12b", 0.0268, 0.8201, 0.2248], ["O", "12b", 0.0815, 0.8528, 0.7526]], "relaxed_in": "PBEsol", "starting_structure": "a measured one from the Crystallography Open Database", "before_relaxation": {"space_group": "P2_13", "cell": {"a": 10.421}, "sites": [["Tl", "4a", 0.0518, 0.0518, 0.0518], ["Tl", "4a", 0.8175, 0.8175, 0.8175], ["Cd", "4a", 0.3322, 0.3322, 0.3322], ["Cd", "4a", 0.5896, 0.5896, 0.5896], ["S", "12b", 0.0141, 0.2222, 0.3758], ["O", "12b", 0.0001, 0.5958, 0.1732], ["O", "12b", 0.0121, 0.061, 0.741], ["O", "12b", 0.038, 0.8161, 0.218], ["O", "12b", 0.0981, 0.8553, 0.747]]}}, "values": {"volume_Å3_per_atom": 14.78, "density_g_per_cm3": 5.45, "formation_energy_eV_per_atom": -1.394, "band_gap_eV": 4.33, "least_direct_gap_eV": 4.34, "magnetic_order": "none"}, "measured": ["Measured at 295 K: a = 10.421 Å (Guelylah et al., Acta Crystallographica C, 1996; COD 2005699). The relaxed volume is 0.8% smaller. In the measured cell, the relaxed fractional coordinates put every atom within 0.19 Å of its measured place. One S atom's 4 nearest O in the measured crystal lie at a mean of 1.43 Å, and in the relaxed one the same atoms lie at a mean of 1.49 Å. Either the calculation or the measurement may be at fault, since published coordinates are often much less sure than the cell."], "notes_on_the_results": {"notes": ["Relaxed Tl₂Cd₂(SO₄)₃: space group P2_13, 76 atoms in the primitive cell, 14.78 Å³ per atom, 5.45 g/cm³", "Neighbours: Tl1 has 9 O (3 at 2.88, 3 at 3.02 and 3 at 3.26 Å) [6 more O at 3.72 to 3.75 Å]. Tl2 has 9 O (3 at 2.86, 3 at 3.13 and 3 at 3.35 Å) [6 more O at 3.45 to 3.47 Å]. Cd1 and Cd2 have 6 O at 2.25 to 2.29 Å [CdO₆ octahedron, angles 81 to 102°]. S has 4 O (1 at 1.48, 2 at 1.49 and 1 at 1.50 Å). O1 and O4 have 1 S at 1.49 to 1.50 Å, 1 Cd at 2.25 to 2.26 Å (S–O–Cd 125 to 136°) and 1 Tl at 2.86 to 2.88 Å. O2 and O3 have 1 S at 1.48 to 1.49 Å, 1 Cd at 2.28 to 2.29 Å (S–O–Cd 153 to 164°) and 2 Tl at 3.02 to 3.35 Å. The shortest Tl–S distance is 3.50 Å and Tl–Cd 3.99 Å.", "Formation energy: −1.394 eV per atom, from hcp Tl (space group P6_3/mmc), hcp Cd (space group P6_3/mmc), orthorhombic S₈ (space group Fddd) and O₂ molecules.", "Magnetism: no moments survive from a start with parallel spins.", "Band gap (PBEsol): 4.33 eV, indirect, from a point near k = (0.17, 0.17, 0.06) to Γ. At their nearest, the two edges' k-points lie 0.15 Å⁻¹ apart. The least direct gap is 4.34 eV, at a point near k = (0.11, 0.06, 0.06). Spin–orbit coupling, which is left out, may narrow this gap. In our tests on 202 insulators with thallium, pooled over methods from PBE and r²SCAN to hybrids and G₀W₀, it took 0.15 eV off the gap in the median, and up to 1.0. Here k is in the reciprocal axes of the conventional cell."]}, "run_times": {"this_calculation": ["The learned potential PET-MAD, first guess at the structure, which DFT may not use (76 atoms): 19 s on 4 vCPUs (AMD EPYC).", "PBEsol single point (76 atoms, 3×3×3 k-mesh, spin-polarised): 2.5 min on 16 vCPUs (Intel Xeon).", "PBEsol relaxation, 2 runs (76 atoms): 2.4 min (32 k-points, 2 steps) and 2.8 min (3×3×3 k-mesh, 12 steps) on 16 vCPUs.", "PBEsol single point with band energies, 3 runs (76 atoms, 3×3×3 k-mesh): from 96 s (bands at 15 k-points) to 1.9 min (bands at 19 k-points) on 16 vCPUs (AMD EPYC), summing to 5.2 min.", "Together these used 3.5 vCPU-hours."]}}